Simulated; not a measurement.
{"formula": "CoAs2", "space_group": "P2_1/c", "property": "Seebeck coefficient against doping and temperature", "of": {"carriers": "electrons"}, "method": {"name": "Boltzmann equation at a constant relaxation time, on HSE06's bands with spin–orbit coupling, as our own script fitted them to its levels and r²SCAN's", "program": "The DFT code and BoltzTraP2 26.3.1", "known_error": "In our tests on 16 doped crystals with gaps under 1 eV in r²SCAN, it missed 66 measured coefficients by 20 μV/K in the median, and nine in ten by under 70."}, "notes": ["BoltzTraP2 interpolated the bands from 596 k-points that symmetry leaves distinct, and misses further points near the edges by about 1 meV.", "The undoped values hang on the gap, and the coefficient above all on the assumption that electrons and holes have the same relaxation time. At 300 K they hold only for a perfect crystal, since a real one's defects can outnumber so few carriers.", "Each mass is that of one parabolic band with as many electrons and the same conductivity or Seebeck coefficient. Those are of the electrons alone, and count the undoped crystal's own among them.", "The values without an axis are for grains of all orientations side by side. In so low a symmetry the axes are the conductivity's principal ones, which are found anew at each doping and temperature.", "While one sign of carrier conducts, the coefficient depends on how the relaxation time changes with energy, and not on its length. The second set of values has scattering in proportion to the density of states, which in doped crystals missed measurements by more, nearly always falling short, and sometimes had the wrong sign.", "Doping only moves the Fermi level in the static crystal's bands, which is crude at 10²¹ per cm³. Phonon drag and polarons are left out, and whether the crystal can be so doped or so heated isn't calculated."], "caution": "Some of these results are doubtful; see the notes after them.", "structure": {"cell": {"a": 5.886, "b": 5.847, "c": 5.937, "beta": 115.78}, "sites": [["Co", "4e", 0.2286, 0.0012, 0.2157], ["As", "4e", 0.1571, 0.1344, 0.8259], ["As", "4e", 0.3459, 0.6324, 0.1335]], "relaxed_in": "r²SCAN", "starting_structure": "a measured one from the Crystallography Open Database"}, "values": {"net_doping_per_cm3": [1e+18, 1e+19, 1e+20, 1e+21], "seebeck_coefficient_microvolt_per_K": {"300 K": [-499, -321, -182, -85], "600 K": [9, -277, -294, -134], "900 K": [21, -34, -277, -163]}, "seebeck_coefficient_with_scattering_by_density_of_states_microvolt_per_K": {"300 K": [-389, -213, -53, -67], "600 K": [163, -55, -165, -110], "900 K": [134, 110, -122, -141]}, "seebeck_coefficient_by_axis_microvolt_per_K": {"best conducting": {"300 K": [-477, -292, -156, -95], "600 K": [-3, -294, -307, -146], "900 K": [-28, -82, -304, -174]}, "second": {"300 K": [-562, -394, -225, -62], "600 K": [-96, -314, -269, -106], "900 K": [16, -39, -251, -136]}, "third": {"300 K": [-500, -342, -201, -80], "600 K": [180, -133, -296, -129], "900 K": [159, 117, -212, -159]}}, "conductivity_over_relaxation_time_1e18_per_ohm_m_s": {"300 K": [0.053, 0.52, 4.8, 43], "600 K": [0.54, 0.68, 4.6, 44], "900 K": [2.9, 2.9, 5.2, 44]}, "conductivity_over_relaxation_time_by_axis_1e18_per_ohm_m_s": {"best conducting": {"300 K": [0.11, 1.0, 8.5, 80], "600 K": [0.87, 1.1, 7.6, 83], "900 K": [4.7, 4.7, 9.1, 85]}, "second": {"300 K": [0.036, 0.36, 4.4, 33], "600 K": [0.43, 0.64, 4.4, 32], "900 K": [2.2, 2.2, 4.3, 30]}, "third": {"300 K": [0.016, 0.16, 1.6, 17], "600 K": [0.32, 0.3, 1.7, 16], "900 K": [1.7, 1.6, 2.0, 16]}}, "undoped_seebeck_coefficient_microvolt_per_K": {"300 K": 108, "600 K": 50, "900 K": 27}, "undoped_seebeck_coefficient_with_scattering_by_density_of_states_microvolt_per_K": {"300 K": 221, "600 K": 183, "900 K": 136}, "undoped_seebeck_coefficient_by_axis_microvolt_per_K": {"best conducting": {"300 K": 64, "600 K": 41, "900 K": -22}, "second": {"300 K": -3, "600 K": -57, "900 K": 22}, "third": {"300 K": 380, "600 K": 210, "900 K": 164}}, "undoped_conductivity_over_relaxation_time_1e18_per_ohm_m_s": {"300 K": 0.01, "600 K": 0.55, "900 K": 2.9}, "undoped_conductivity_over_relaxation_time_by_axis_1e18_per_ohm_m_s": {"best conducting": {"300 K": 0.016, "600 K": 0.89, "900 K": 4.7}, "second": {"300 K": 0.0082, "600 K": 0.42, "900 K": 2.2}, "third": {"300 K": 0.0059, "600 K": 0.34, "900 K": 1.8}}, "undoped_carriers_of_each_sign_per_cm3": {"300 K": 7.6e+16, "600 K": 4.6e+18, "900 K": 2.6e+19}, "fermi_level_above_the_conduction_band_bottom_eV": {"300 K": [-0.08, -0.02, 0.06, 0.19], "600 K": [-0.15, -0.11, 0.01, 0.18], "900 K": [-0.17, -0.16, -0.06, 0.16]}, "conductivity_mass_in_electron_masses": {"300 K": [0.54, 0.55, 0.58, 0.65], "600 K": [0.61, 0.61, 0.62, 0.64], "900 K": [0.63, 0.63, 0.63, 0.64]}, "seebeck_mass_in_electron_masses": {"300 K": [1.1, 1.2, 1.8, 3.0], "600 K": [2.1, 2.1, 2.3, 2.6], "900 K": [2.3, 2.3, 2.3, 2.3]}, "highest_power_factor_over_relaxation_time_1e10_W_per_m_K2_s": {"300 K": 32, "600 K": 79, "900 K": 120}, "doping_at_that_power_factor_per_cm3": {"300 K": 8e+20, "600 K": 9e+20, "900 K": 1e+21}, "seebeck_coefficient_at_that_power_factor_microvolt_per_K": {"300 K": -96, "600 K": -142, "900 K": -163}, "with_a_coefficient_of_at_least_100_microvolt_per_K": {"highest_power_factor_over_relaxation_time_1e10_W_per_m_K2_s": {"300 K": 31}, "doping_at_that_power_factor_per_cm3": {"300 K": 7e+20}, "seebeck_coefficient_at_that_power_factor_microvolt_per_K": {"300 K": -101}}, "gap_of_these_bands_eV": 0.28}, "ground_state": {"method": "r²SCAN", "program": "dft", "energy_above_hull_meV_per_atom": 0, "magnetic_order": "none"}, "notes_on_the_results": {"notes": ["The bands are r²SCAN's, corrected by a fit to HSE06's own levels at 52 k-points. Near the edges the fit misses a point that is left out of it by about 13 meV, on average.", "The bands have a gap of 0.28 eV, against a gap of 0.24 eV in r²SCAN with spin–orbit coupling. HSE06 was made self-consistent on a thin k-mesh, which can widen a narrow gap by about 0.05 eV.", "Within 0.3 eV of their bottom, the conduction bands have minima at the zone-boundary point k = (0.5, 0, 0) (one valley), at a point near k = (0.21, 0.4, 0.21) (4 valleys, 0.08 eV higher), at a point near k = (0.21, 0.5, 0.24) (2 valleys, 0.14 eV higher) and at a point near k = (0.01, 0, 0.29) (2 valleys, 0.16 eV higher). Here k is in the reciprocal axes of the conventional cell. Valleys with a barrier of under 15 meV between them count as one.", "The undoped crystal's own electrons and holes change the coefficient by 10 μV/K or more up to 10¹⁸ per cm³ at 300 K, up to 10¹⁹ at 600 K and up to 10²⁰ at 900 K, and the second set's often at heavier doping and lower temperature too. Those values, of which some even have their sign reversed, hang on the gap, and on giving electrons and holes the same relaxation time.", "The highest power factor is sought among the dopings of 10¹⁷ to 10²¹ per cm³ that give the coefficient the carriers' own sign, and leave the Fermi level within 0.5 eV of the gap. At 900 K it is still rising at one of those limits. At 300 K its coefficient is under 100 μV/K in size, so the carriers' own conduction of heat would leave a poor thermoelectric.", "The remaining notes are on the crystal's structure and ground state.", "In r²SCAN, a gap as narrow as this crystal's is often half the real one, or less."]}, "run_times": {"this_property": ["r²SCAN+SOC single point with band energies, 13 runs (12 atoms, 5×5×5 k-mesh): from 22 s (bands at 10 k-points) to 46 s (bands at 67 k-points) on 16 vCPUs (AMD EPYC), summing to 8.0 min.", "Gaussian-process model of a hybrid's correction to the bands, 4 runs: 2 to 4 s each on 4 vCPUs (AMD EPYC), summing to 11 s.", "HSE06+SOC single point with band energies, 6 runs (12 atoms, 3×3×3 k-mesh, light settings): from 1.7 min (bands at 6 k-points) to 2.9 min (bands at 9 k-points) on 16 vCPUs (AMD EPYC), summing to 14 min.", "BoltzTraP2, band interpolation and Boltzmann transport (12 atoms, 8 bands, 596 irreducible k-points): 29 s on 4 vCPUs (AMD EPYC).", "BoltzTraP2, band interpolation and search for valleys (12 atoms, 8 bands, 596 irreducible k-points): 24 s on 4 vCPUs (AMD EPYC).", "Together these used 5.9 vCPU-hours."]}}